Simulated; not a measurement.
{"formula": "BiIn2Te4", "space_group": "P4/nnc", "property": "electric field gradients and quadrupole couplings", "method": {"name": "r²SCAN+rVV10", "program": "dft", "known_error": "In our tests on 74 crystals, 83 quadrupole couplings of various elements lay typically 10% from the measured ones, and within 25% four times in five, though small ones can be far off."}, "notes": ["The gradients are for atoms at rest. Vzz is the tensor's principal value of largest size. A coupling is the size of eQVzz/h, for the isotope's tabulated quadrupole moment Q (Stone, IAEA, INDC(NDS)-0833, 2021, and for Bi arXiv:2503.19488). A site's number counts its element's sites in the structure's order. The gradients are calculated with harder PAW data than usual, which can change the gradients at elements other than Bi by about a tenth.", "Spin–orbit coupling is left out, which can move the gradients at and beside Bi, In and Te. In our tests it moved some heavy elements' by next to nothing, and Bi's in Bi₂Se₃ by over half.", "The remaining notes are on the crystal's structure and ground state.", "Without spin–orbit coupling, the gap in r²SCAN+rVV10 of a compound of Pb, Bi or Po can be far wider than the real one, as it is in PbTe and Bi₂Te₃.", "With spin–orbit coupling a gap in r²SCAN+rVV10 is usually too narrow, so it needn't be nearer the real one than the gap without."], "caution": "Some of these results are doubtful; see the notes after them.", "structure": {"origin_choice": 2, "cell": {"a": 8.384, "c": 14.371}, "sites": [["Bi", "4e", 0.25, 0.25, 0.1386], ["In", "4c", 0.25, 0.75, 0.75], ["In", "4d", 0.25, 0.75, 0], ["Te", "16k", 0.0588, 0.5751, 0.1258]], "relaxed_in": "r²SCAN+rVV10", "starting_structure": "a guess, made by putting other elements into another crystal's structure, and relaxing or resizing it with learned potentials"}, "values": {"sites": {"Bi": {"Vzz_1e21_V_per_m2": -58.1, "asymmetry": 0.0, "Vzz_axis": "along c (towards a neighbouring Bi)", "isotope": "209Bi", "quadrupole_coupling_size_MHz": 593, "highest_NQR_line_MHz": 98.8}, "In1": {"Vzz_1e21_V_per_m2": -1.76, "asymmetry": 0.94, "isotope": "115In", "quadrupole_coupling_size_MHz": 32.9, "highest_NQR_line_MHz": 5.06}, "In2": {"Vzz_1e21_V_per_m2": -2.04, "asymmetry": 0.0, "isotope": "115In", "quadrupole_coupling_size_MHz": 38.1, "highest_NQR_line_MHz": 6.35}, "Te": {"Vzz_1e21_V_per_m2": -18.0, "asymmetry": 0.35}}}, "ground_state": {"method": "r²SCAN+rVV10", "program": "dft", "energy_above_hull_meV_per_atom": 0, "magnetic_order": "none"}, "notes_on_the_results": {"notes": ["By Löwdin's projections, Bi's p orbital along the axis of Vzz holds 1.04 electrons, and the two across it 0.82 each on average. These counts move charge from anions to cations, so they compare only between sites with like neighbours, and to about 0.03 electron. In our tests such counts followed large changes of a gradient, but not always those of about 10%.", "Where the asymmetry is near 1, Vzz's sign and axis say little.", "The remaining notes are on the crystal's structure and ground state.", "The ground state's band edges weren't searched for again with spin–orbit coupling, so its gap with that may be too wide."]}, "run_times": {"this_property": ["r²SCAN+rVV10 single point with electric field gradients (28 atoms, 75 k-points, 800 eV cutoff): 73 s on 16 vCPUs (AMD EPYC).", "r²SCAN+rVV10 single point (28 atoms, 75 k-points): 39 s on 16 vCPUs (AMD EPYC).", "Together these used 30 vCPU-minutes."]}}